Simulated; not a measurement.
{"formula": "Ru3Ir7", "space_group": "C2/m", "property": "orbital make-up of the electronic states", "method": {"name": "r²SCAN, with Löwdin's projections of the states", "program": "our DFT code", "known_error": "In our tests on 61 crystals, our DFT code and VASP agreed within 0.05 eV on a centre and 1 point on a share nine times in ten, but another choice of orbitals often changes a share by 10 to 60% of itself, and typically moves a centre by 0.1 eV, or by 0.3 for an early metal's d and 0.7 for a metal's p."}, "notes": ["Our DFT code projects the states on free atoms' orbitals, made orthogonal by Löwdin's method, and our own script averages over energy, so counts and shares are approximate.", "A shell's centre is the mean energy of the middle 80% of its filled states, over all its element's atoms, and its marks are the means around their 10% and 90% points. Its count includes its share of the bonds, so a formally empty shell has one too.", "Energies are from the Fermi level, and states are counted down to −12 eV. A shell may have gaps between its marks, so its centre is a mean and needn't be a level. Weight in a distant band can pull a mark far out, and the centre too.", "Densities of states are of both spins, and are converged to about 5%, except beside narrow peaks and in dips. Those at the Fermi level are averaged over about 0.1 eV, so beside a steep edge they take in its tail.", "The rest of the states lies in shells that aren't named, such as most elements' outer s, or in no orbital, as between the atoms. Most metals' empty p shells aren't projected on, so their neighbours' counts and shares take in part of that weight.", "These states are calculated without spin–orbit coupling, which would split Ir 5d."], "structure": {"cell": {"a": 13.795, "b": 3.822, "c": 5.408, "beta": 101.27}, "sites": [["Ru", "2a", 0, 0, 0], ["Ru", "4i", 0.2019, 0, 0.5986], ["Ir", "2c", 0, 0, 0.5], ["Ir", "4i", 0.2002, 0, 0.1019], ["Ir", "4i", 0.3993, 0, 0.6999], ["Ir", "4i", 0.4007, 0, 0.2004]], "relaxed_in": "r²SCAN", "starting_structure": "a calculated one from the Alexandria database"}, "values": {"filled_shells": {"Ru 4d": {"electrons_per_atom": 7.2, "centre_eV": -3.32, "lower_mark_eV": -6.5, "upper_mark_eV": -0.7}, "Ir 5d": {"electrons_per_atom": 7.8, "centre_eV": -3.95, "lower_mark_eV": -6.7, "upper_mark_eV": -1.0}}, "states_at_the_fermi_level_per_eV_per_atom": 0.83, "mean_states_per_eV_per_atom_in_ranges_from_the_fermi_level": {"−1.5 to 0 eV": 0.94, "−0.3 to 0 eV": 0.84, "0 to 0.3 eV": 0.88, "0 to 1.5 eV": 1.13}, "shares_at_the_fermi_level_percent": {"Ir 5d": 58, "Ru 4d": 37, "the rest": 5}, "states_at_the_fermi_level_per_eV_per_atom_of_its_element": {"Ru 4d": 1.02, "Ir 5d": 0.68}}, "ground_state": {"method": "r²SCAN", "program": "our DFT code", "energy_above_hull_meV_per_atom": 5, "magnetic_order": "none"}, "notes_on_the_results": {"notes": ["Within 1.5 eV of the Fermi level the density of states, per eV and atom and averaged over about 0.1 eV, is highest (1.54) at +1.10 eV. Within 1.5 eV of the Fermi level it is lowest (0.82) at −0.45 eV."]}, "run_times": {"this_property": ["Our DFT code, r²SCAN single point with density of states (10 atoms, 700 k-points, 4,212-point k-mesh for the density of states): 81 s on 16 vCPUs (AMD EPYC)."]}}